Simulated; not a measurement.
{"formula": "CrFe2As6", "space_group": "P2/m", "property": "band gap", "method": {"name": "HSE06, without phonons or spin–orbit coupling", "program": "dft", "known_error": "In our tests HSE06 closed several narrow gaps, of up to 0.3 eV, and an optical one of 0.75 eV. A zero can also be false where the real crystal has a lower symmetry."}, "notes": ["The run keeps the crystal's symmetry, so it could miss a gap that needs orbitals or charges to order.", "The remaining notes are on the crystal's structure and ground state.", "r²SCAN puts the magnetic metals Cr, Fe and Co too low in energy beside many of their compounds, so one that has been made can seem unstable, most of all where that element is among its competing phases.", "r²SCAN can give a metal moments that are too large, or that the real one lacks, and can choose the wrong order."], "caution": "The crystal's structure or ground state is in some doubt; see the notes after the results.", "structure": {"cell": {"a": 5.324, "b": 2.953, "c": 18.356, "beta": 90.01}, "sites": [["Cr", "2m", 0.0001, 0, 0.6687], ["Fe", "1a", 0, 0, 0], ["Fe", "1h", 0.5, 0.5, 0.5], ["Fe", "2n", 0.4963, 0.5, 0.8377], ["As", "2m", 0.1799, 0, 0.1183], ["As", "2m", 0.1811, 0, 0.458], ["As", "2m", 0.18, 0, 0.7953], ["As", "2n", 0.3208, 0.5, 0.956], ["As", "2n", 0.3355, 0.5, 0.2834], ["As", "2n", 0.3368, 0.5, 0.6215]], "relaxed_in": "r²SCAN", "starting_structure": "a calculated one from the Materials Project"}, "values": {"band_gap_eV": 0.0}, "ground_state": {"method": "r²SCAN", "program": "dft", "energy_above_hull_meV_per_atom": 20, "band_gap_eV": 0.0, "magnetic_order": "antiferromagnetic"}, "notes_on_the_results": {"notes": ["The valence and conduction bands overlap, by at least 0.45 eV.", "The remaining notes are on the crystal's structure and ground state.", "In its magnetic order, a distortion shifts atoms by up to 0.01 Å, which is averaged out in the structure that is given."]}, "run_times": {"this_property": ["HSE06 single point with band energies (36 atoms, 16 k-points, bands at 8 k-points, spin-polarised): 3.1 min on 32 vCPUs (AMD EPYC).", "HSE06 single point (36 atoms, 16 k-points, spin-polarised): 2.1 min on 32 vCPUs (AMD EPYC).", "Together these used 2.8 vCPU-hours."]}}